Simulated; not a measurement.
{"series": "Ions by the loss of NEt2 from Mg(NEt2)X, in the gas", "what_changes": "the ligand X", "about": "These values are gathered from the members' own records, and the series may have further members that aren't given here. A pair of members is compared in the methods that have both. The methods disagree on it if two put it in opposite orders, each by more than any stated margin, and it's otherwise too close to tell if one is within that margin. Signs are counted likewise. A percentage is null where the mean size is within the margin. Agreement between methods doesn't show that they're right.", "quantities": [{"quantity": "the threshold at 0 K of dissociative attachment, with the electron on what is lost, in eV", "methods_and_checks": ["A threshold is the least energy that an electron has to bring for the parts at rest, with no barrier or resonance calculated, and a negative one means that the step gives out energy. Single points in PySCF, in a triple-zeta basis with diffuse functions (quadruple zeta for CCSD(T)), on ωB97X-D3(BJ) structures, with a shared spin–orbit shift and, unless the value is vertical, zero-point energy. A member may never have been made. Each ion has the lowest form that any start reached. Other isomers weren't searched for, and may lie lower. Thresholds of attachment aren't checked against measurements."], "members": [{"member": "e⁻ + MgCp(NEt2) → MgCp + NEt2⁻ (X = Cp)", "ωB97M-V": 2.44, "PBE0-D3(BJ)": 2.25, "r²SCAN-D4": 2.17, "B2GP-PLYP-D3(BJ)": 2.37}, {"member": "e⁻ + MgH(NEt2) → MgH + NEt2⁻ (X = H)", "ωB97M-V": 2.43, "PBE0-D3(BJ)": 2.27, "r²SCAN-D4": 2.19, "B2GP-PLYP-D3(BJ)": 2.4, "CCSD(T)": 2.43}, {"member": "e⁻ + MgCl(NEt2) → MgCl + NEt2⁻ (X = Cl)", "ωB97M-V": 2.39, "PBE0-D3(BJ)": 2.24, "r²SCAN-D4": 2.15, "B2GP-PLYP-D3(BJ)": 2.34, "CCSD(T)": 2.39}, {"member": "e⁻ + Mg(NH2)(NEt2) → Mg(NH2) + NEt2⁻ (X = NH2, amido)", "ωB97M-V": 2.44, "PBE0-D3(BJ)": 2.26, "r²SCAN-D4": 2.17, "B2GP-PLYP-D3(BJ)": 2.37, "CCSD(T)": 2.41}, {"member": "e⁻ + Mg(NEt2)(OH) → Mg(OH) + NEt2⁻ (X = OH, hydroxo)", "ωB97M-V": 2.38, "PBE0-D3(BJ)": 2.22, "r²SCAN-D4": 2.12, "B2GP-PLYP-D3(BJ)": 2.32, "CCSD(T)": 2.36}], "agreement": {"margin": 0.05, "all methods": {"on_each_member's_sign": {"agree": 5, "disagree": 0}, "on_each_pair's_order": {"agree": 0, "disagree": 0, "too_close_to_tell": 10}}, "PBE0-D3(BJ) against ωB97M-V": {"on_each_member's_sign": {"agree": 5, "disagree": 0}, "on_each_pair's_order": {"agree": 0, "disagree": 0, "too_close_to_tell": 10}, "mean_difference": -0.168, "mean_absolute_difference_as_percent_of_the_mean_size": 7.0, "mean_absolute_difference_in_changes_between_members_as_percent_of_their_mean_size": null}, "r²SCAN-D4 against ωB97M-V": {"on_each_member's_sign": {"agree": 5, "disagree": 0}, "on_each_pair's_order": {"agree": 0, "disagree": 0, "too_close_to_tell": 10}, "mean_difference": -0.256, "mean_absolute_difference_as_percent_of_the_mean_size": 10.6, "mean_absolute_difference_in_changes_between_members_as_percent_of_their_mean_size": null}, "B2GP-PLYP-D3(BJ) against ωB97M-V": {"on_each_member's_sign": {"agree": 5, "disagree": 0}, "on_each_pair's_order": {"agree": 0, "disagree": 0, "too_close_to_tell": 10}, "mean_difference": -0.056, "mean_absolute_difference_as_percent_of_the_mean_size": 2.3, "mean_absolute_difference_in_changes_between_members_as_percent_of_their_mean_size": null}, "CCSD(T) against ωB97M-V": {"on_each_member's_sign": {"agree": 4, "disagree": 0}, "on_each_pair's_order": {"agree": 0, "disagree": 0, "too_close_to_tell": 6}, "mean_difference": -0.0125, "mean_absolute_difference_as_percent_of_the_mean_size": 0.5, "mean_absolute_difference_in_changes_between_members_as_percent_of_their_mean_size": null}}}, {"quantity": "the threshold at 0 K of dissociative ionisation, in eV", "methods_and_checks": ["A threshold is the least energy that an electron has to bring for the parts at rest, with no barrier or resonance calculated, and a negative one means that the step gives out energy. Single points in PySCF, in a triple-zeta basis with diffuse functions (quadruple zeta for CCSD(T)), on ωB97X-D3(BJ) structures, with a shared spin–orbit shift and, unless the value is vertical, zero-point energy. A member may never have been made. Each ion has the lowest form that any start reached. Other isomers weren't searched for, and may lie lower. The check that follows covers only the members that are marked as within it. On 16 measured thresholds of dissociative ionisation (of halomethanes, three hydrides and three carbonyls), ωB97M-V is off by a mean of 0.25 eV (2.1%), which passes the limit of 3% that was set beforehand, as do its trends."], "members": [{"member": "e⁻ + MgCp(NEt2) → MgCp⁺ + NEt2 + 2 e⁻ (X = Cp)", "ωB97M-V": 9.54, "PBE0-D3(BJ)": 9.45, "r²SCAN-D4": 9.39, "B2GP-PLYP-D3(BJ)": 9.61}, {"member": "e⁻ + MgH(NEt2) → MgH⁺ + NEt2 + 2 e⁻ (X = H)", "ωB97M-V": 9.94, "PBE0-D3(BJ)": 9.92, "r²SCAN-D4": 9.88, "B2GP-PLYP-D3(BJ)": 10.04, "CCSD(T)": 10.09}, {"member": "e⁻ + MgCl(NEt2) → MgCl⁺ + NEt2 + 2 e⁻ (X = Cl)", "ωB97M-V": 10.68, "PBE0-D3(BJ)": 10.65, "r²SCAN-D4": 10.54, "B2GP-PLYP-D3(BJ)": 10.77, "CCSD(T)": 10.83}, {"member": "e⁻ + Mg(NH2)(NEt2) → Mg(NH2)⁺ + NEt2 + 2 e⁻ (X = NH2, amido)", "ωB97M-V": 10.08, "PBE0-D3(BJ)": 10.04, "r²SCAN-D4": 9.95, "B2GP-PLYP-D3(BJ)": 10.17, "CCSD(T)": 10.22}, {"member": "e⁻ + Mg(NEt2)(OH) → Mg(OH)⁺ + NEt2 + 2 e⁻ (X = OH, hydroxo)", "ωB97M-V": 10.37, "PBE0-D3(BJ)": 10.34, "r²SCAN-D4": 10.2, "B2GP-PLYP-D3(BJ)": 10.46, "CCSD(T)": 10.48}], "agreement": {"margin": 0.05, "all methods": {"on_each_member's_sign": {"agree": 5, "disagree": 0}, "on_each_pair's_order": {"agree": 10, "disagree": 0}}, "PBE0-D3(BJ) against ωB97M-V": {"on_each_member's_sign": {"agree": 5, "disagree": 0}, "on_each_pair's_order": {"agree": 10, "disagree": 0}, "mean_difference": -0.042, "mean_absolute_difference_as_percent_of_the_mean_size": 0.4, "mean_absolute_difference_in_changes_between_members_as_percent_of_their_mean_size": 5.5}, "r²SCAN-D4 against ωB97M-V": {"on_each_member's_sign": {"agree": 5, "disagree": 0}, "on_each_pair's_order": {"agree": 10, "disagree": 0}, "mean_difference": -0.13, "mean_absolute_difference_as_percent_of_the_mean_size": 1.3, "mean_absolute_difference_in_changes_between_members_as_percent_of_their_mean_size": 8.9}, "B2GP-PLYP-D3(BJ) against ωB97M-V": {"on_each_member's_sign": {"agree": 5, "disagree": 0}, "on_each_pair's_order": {"agree": 10, "disagree": 0}, "mean_difference": 0.088, "mean_absolute_difference_as_percent_of_the_mean_size": 0.9, "mean_absolute_difference_in_changes_between_members_as_percent_of_their_mean_size": 2.2}, "CCSD(T) against ωB97M-V": {"on_each_member's_sign": {"agree": 4, "disagree": 0}, "on_each_pair's_order": {"agree": 6, "disagree": 0}, "mean_difference": 0.138, "mean_absolute_difference_as_percent_of_the_mean_size": 1.3, "mean_absolute_difference_in_changes_between_members_as_percent_of_their_mean_size": 5.2}}}, {"quantity": "the threshold at 0 K of dissociative attachment, with the electron on what remains, in eV", "methods_and_checks": ["A threshold is the least energy that an electron has to bring for the parts at rest, with no barrier or resonance calculated, and a negative one means that the step gives out energy. Single points in PySCF, in a triple-zeta basis with diffuse functions (quadruple zeta for CCSD(T)), on ωB97X-D3(BJ) structures, with a shared spin–orbit shift and, unless the value is vertical, zero-point energy. A member may never have been made. Each ion has the lowest form that any start reached. Other isomers weren't searched for, and may lie lower. Thresholds of attachment aren't checked against measurements."], "members": [{"member": "e⁻ + MgCp(NEt2) → MgCp⁻ + NEt2 (X = Cp)", "ωB97M-V": 2.05, "PBE0-D3(BJ)": 1.93, "r²SCAN-D4": 2.03, "B2GP-PLYP-D3(BJ)": 2.1}, {"member": "e⁻ + MgH(NEt2) → MgH⁻ + NEt2 (X = H)", "ωB97M-V": 2.25, "PBE0-D3(BJ)": 2.07, "r²SCAN-D4": 2.07, "B2GP-PLYP-D3(BJ)": 2.36, "CCSD(T)": 2.3}, {"member": "e⁻ + MgCl(NEt2) → MgCl⁻ + NEt2 (X = Cl)", "ωB97M-V": 1.43, "PBE0-D3(BJ)": 1.31, "r²SCAN-D4": 1.37, "B2GP-PLYP-D3(BJ)": 1.53, "CCSD(T)": 1.54}, {"member": "e⁻ + Mg(NH2)(NEt2) → Mg(NH2)⁻ + NEt2 (X = NH2, amido)", "ωB97M-V": 2.02, "PBE0-D3(BJ)": 1.84, "r²SCAN-D4": 1.85, "B2GP-PLYP-D3(BJ)": 2.09, "CCSD(T)": 2.05}, {"member": "e⁻ + Mg(NEt2)(OH) → Mg(OH)⁻ + NEt2 (X = OH, hydroxo)", "ωB97M-V": 1.85, "PBE0-D3(BJ)": 1.69, "r²SCAN-D4": 1.72, "B2GP-PLYP-D3(BJ)": 1.95, "CCSD(T)": 1.94}], "agreement": {"margin": 0.05, "all methods": {"on_each_member's_sign": {"agree": 5, "disagree": 0}, "on_each_pair's_order": {"agree": 8, "disagree": 0, "too_close_to_tell": 2}}, "PBE0-D3(BJ) against ωB97M-V": {"on_each_member's_sign": {"agree": 5, "disagree": 0}, "on_each_pair's_order": {"agree": 9, "disagree": 0, "too_close_to_tell": 1}, "mean_difference": -0.152, "mean_absolute_difference_as_percent_of_the_mean_size": 7.9, "mean_absolute_difference_in_changes_between_members_as_percent_of_their_mean_size": 9.8}, "r²SCAN-D4 against ωB97M-V": {"on_each_member's_sign": {"agree": 5, "disagree": 0}, "on_each_pair's_order": {"agree": 8, "disagree": 0, "too_close_to_tell": 2}, "mean_difference": -0.112, "mean_absolute_difference_as_percent_of_the_mean_size": 5.8, "mean_absolute_difference_in_changes_between_members_as_percent_of_their_mean_size": 23.4}, "B2GP-PLYP-D3(BJ) against ωB97M-V": {"on_each_member's_sign": {"agree": 5, "disagree": 0}, "on_each_pair's_order": {"agree": 9, "disagree": 0, "too_close_to_tell": 1}, "mean_difference": 0.086, "mean_absolute_difference_as_percent_of_the_mean_size": 4.5, "mean_absolute_difference_in_changes_between_members_as_percent_of_their_mean_size": 8.2}, "CCSD(T) against ωB97M-V": {"on_each_member's_sign": {"agree": 4, "disagree": 0}, "on_each_pair's_order": {"agree": 6, "disagree": 0}, "mean_difference": 0.07, "mean_absolute_difference_as_percent_of_the_mean_size": 3.7, "mean_absolute_difference_in_changes_between_members_as_percent_of_their_mean_size": 10.6}}}]}